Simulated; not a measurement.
{"formula": "ZrNi", "space_group": "Cmcm", "property": "relaxed structure and ground state", "method": {"name": "revPBE+D3", "program": "dft", "in_general": "The crystal is relaxed with density functional theory in a plane-wave PAW code, using revPBE+D3, with spin. That is revPBE, a GGA functional, with the D3(BJ) correction for dispersion forces. DFT starts from a learned potential's guess (PET-MAD or PET-OMat) where that lies near the starting structure, and from the starting structure too where the guess goes far. A few collinear magnetic orders are tried wherever a moment survives, and the relaxation keeps the starting symmetry unless such an order lowers it. All this is at 0 K, for perfectly ordered crystals, without zero-point energy, spin–orbit coupling or a Hubbard U."}, "structure": {"cell": {"a": 3.222, "b": 9.837, "c": 4.037}, "sites": [["Zr", "4c", 0, 0.1404, 0.25], ["Ni", "4c", 0, 0.4161, 0.25]], "relaxed_in": "revPBE+D3", "starting_structure": "a measured one from the Crystallography Open Database", "before_relaxation": {"space_group": "Cmcm", "cell": {"a": 3.268, "b": 9.937, "c": 4.101}, "sites": [["Zr", "4c", 0, 0.1391, 0.25], ["Ni", "4c", 0, 0.4183, 0.25]]}}, "values": {"volume_Å3_per_atom": 15.99, "density_g_per_cm3": 7.78, "formation_energy_eV_per_atom": -0.462, "band_gap_eV": 0.0, "magnetic_order": "none"}, "measured": ["Measured at an unlisted temperature: a = 3.268 Å, b = 9.937 Å and c = 4.101 Å (Kirkpatrick et al., Acta Crystallographica 15, 252, 1962; COD 2310219). The relaxed volume is 3.9% smaller. In the measured cell, the relaxed fractional coordinates put every atom within 0.03 Å of its measured place."], "notes_on_the_results": {"notes": ["Relaxed ZrNi: space group Cmcm, 4 atoms in the primitive cell, 15.99 Å³ per atom, 7.78 g/cm³", "Neighbours: Zr has 7 Ni (4 at 2.64, 1 at 2.71 and 2 at 2.73 Å) and 8 Zr (2 at 3.22, 4 at 3.36 and 2 at 3.42 Å). Ni has 2 Ni at 2.61 Å and 7 Zr (4 at 2.64, 1 at 2.71 and 2 at 2.73 Å).", "Formation energy: −0.462 eV per atom, from hcp Zr (space group P6_3/mmc) and ferromagnetic fcc Ni (space group Fm-3m).", "Magnetism: no moments. No lower state came from starting with parallel or opposed spins.", "Band gap (revPBE+D3): none, so it is a metal. The density of states at the Fermi level, averaged over about 0.1 eV, is 0.63 per eV per atom."]}, "run_times": {"this_calculation": ["revPBE+D3 single point, 10 runs: from 2 s (4 atoms, 540 k-points, light settings) to 50 s (8 atoms, 240 k-points, spin-polarised, light settings) on 4 vCPUs, summing to 2.7 min.", "revPBE+D3 single point (8 atoms, 270 k-points, spin-polarised, light settings): 7 s on 16 vCPUs (AMD EPYC).", "revPBE+D3 relaxation (4 atoms, 576 k-points, 6 steps): 15 s on 4 vCPUs (AMD EPYC).", "revPBE+D3 relaxation (4 atoms, 3,300 k-points, 7 steps): 29 s on 16 vCPUs (AMD EPYC).", "revPBE+D3 single point with band energies (4 atoms, 672 k-points, bands at 532 k-points): 18 s on 4 vCPUs (Intel Xeon).", "s-dftd3, D3 dispersion energies at several volumes (4 atoms): 1 s on 4 vCPUs (Intel Xeon).", "Together these used 23 vCPU-minutes."]}}